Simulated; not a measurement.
{"formula": "Gd2CCl2", "space_group": "P-3m1", "property": "effective masses", "method": {"name": "r²SCAN+rVV10 without spin–orbit coupling or phonons, as the bare bands' conductivity masses, averaged over each edge's carriers at 300 K", "program": "The DFT code and BoltzTraP2 26.3.1", "known_error": "We have no test on magnets, whose masses depend strongly on the functional."}, "notes": ["A carrier's mass is the harmonic mean over directions.", "The distance to the next band is the least at one k-point, among the states within 0.1 eV of the edge.", "The masses are averaged over magnetic domains.", "Spin–orbit coupling on its heavy atoms can change the masses markedly.", "The moments are held in their order, which a real crystal may have lost at 300 K. Another order, even of nearly the same energy, can halve or double a heavy mass.", "Values are capped at 50 mₑ. A heavier mass is only rough, and the interpolation's noise can make it far too light.", "The remaining notes are on the crystal's structure and ground state.", "r²SCAN+rVV10 can choose the wrong magnetic order, or give one to a crystal that really has none."], "caution": "The crystal's structure or ground state is in some doubt; see the notes after the results.", "values": {"electron_mass_mₑ": 0.57, "electron_masses_by_direction_mₑ": {"in the ab plane": 0.42, "along c": 2.0}, "electron_density_of_states_mass_mₑ": 1.3, "effective_density_of_conduction_states_at_300_K_per_cm3": 3.5e+19, "distance_to_the_next_conduction_band_of_its_spin_eV": 0.0, "hole_mass_mₑ": 1.8, "hole_masses_by_direction_mₑ": {"in the ab plane": 1.2, "along c": "over 50"}, "hole_density_of_states_mass_mₑ": 6.8, "effective_density_of_valence_states_at_300_K_per_cm3": 4.4e+20, "distance_to_the_next_valence_band_of_its_spin_eV": 0.0}, "structure": {"cell": {"a": 3.751, "c": 9.214}, "sites": [["Gd", "2d", "1/3", "2/3", 0.1486], ["C", "1a", 0, 0, 0], ["Cl", "2d", "1/3", "2/3", 0.6617]], "relaxed_in": "r²SCAN+rVV10", "starting_structure": "a measured one from the Crystallography Open Database"}, "ground_state": {"method": "r²SCAN+rVV10", "program": "dft", "energy_above_hull_meV_per_atom": 13, "magnetic_order": "antiferromagnetic", "kind_of_order_is_decided_in_this_method": false}, "notes_on_the_results": {"notes": ["Holes: 1.23 mₑ in the ab plane and 62 along c, with a harmonic mean of 1.83. Their density-of-states mass, with all bands and valleys, is 6.76 mₑ. At the edge's own wavevector, the next band of its spin lies 0.11 eV lower. Among the states within 0.1 eV of the edge, that vertical distance falls to zero.", "The magnetic cell is twice as large as the crystal's primitive cell. That folds the bands, so the next band can be the same one, brought from another wavevector.", "The remaining notes are on the crystal's structure and ground state.", "The magnetic order is undecided, since the lowest states are too close to rank with confidence.", "The gap depends on the order: in r²SCAN+rVV10 and on the same k-points, another state, with a net moment of 14.0 μB per formula unit, has a gap that is 0.40 eV narrower.", "At its size, the gap in r²SCAN+rVV10 is typically 20 to 40% too narrow, by our tests, and can be under half the real one."]}, "run_times": {"this_property": ["r²SCAN+rVV10 single point with band energies, 6 runs (10 atoms, 200 k-points, spin-polarised): from 15 s (bands at 55 k-points) to 33 s (bands at 320 k-points) on 16 vCPUs (AMD EPYC), summing to 2.3 min.", "BoltzTraP2, band interpolation and Boltzmann transport (10 atoms, 12 bands, 637 irreducible k-points): 29 s on 4 vCPUs (AMD EPYC).", "Together these used 39 vCPU-minutes."]}}